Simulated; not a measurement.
{"formula": "Ba2Cu(PO4)2", "space_group": "C2/m", "property": "electronic permittivity and Born charges", "method": {"name": "HSE06 perturbation theory, with the ions held, on the structure from r²SCAN, in its magnetic order and averaged over that order's domains", "program": "dft", "known_error": "In our tests of HSE06 on 15 magnetic insulators, beside four in which it gave no value or didn't finish, the electronic permittivity was typically 6% from the measured one, and no crystal's mean error was much over 10%, except in two compounds of Eu, whose values were 20 and 51% too high."}, "notes": ["The indices and the reflectance, at normal incidence, hold well below the gap and above the vibrations, and the polarisability is by Clausius and Mossotti's relation. A single permittivity is a mean over directions, and the single index and the reflectance follow from the mean electronic permittivity. The principal indices are listed lowest first, and the birefringence is their spread.", "Tensors have x along a and y in the plane of a and b, and a Born tensor is that of the atom at its site's listed position, with a row for each direction of the field. An element's sites are numbered in the structure's order.", "The structure's stability wasn't tested in HSE06.", "The remaining notes are on the crystal's structure and ground state.", "r²SCAN can choose the wrong magnetic order, or give one to a crystal that really has none."], "caution": "The crystal's structure or ground state is in some doubt; see the notes after the results.", "structure": {"cell": {"a": 12.198, "b": 5.144, "c": 6.894, "beta": 105.61}, "sites": [["Ba", "4i", 0.3261, 0, 0.2854], ["Cu", "2a", 0, 0, 0], ["P", "4i", 0.3673, 0, 0.7987], ["O", "4i", 0.2455, 0, 0.6585], ["O", "4i", 0.4539, 0, 0.6768], ["O", "8j", 0.1215, 0.256, 0.0624]], "relaxed_in": "r²SCAN", "starting_structure": "a calculated one from the Materials Project"}, "values": {"electronic_permittivity": 2.67, "refractive_index": 1.63, "principal_refractive_indices": [1.594, 1.647, 1.659], "birefringence": 0.065, "reflectance_below_the_gap": 0.058, "electronic_polarisability_Å3_per_formula_unit": 17.8, "electronic_permittivity_tensor": [[2.68, 0, 0.07], [0, 2.75, 0], [0.07, 0, 2.57]], "born_charges_e": [{"site": "Ba", "mean": 2.64, "tensor": [[2.83, 0, -0.03], [0, 2.36, 0], [-0.07, 0, 2.73]]}, {"site": "Cu", "mean": 1.92, "tensor": [[2.0, 0, 0.51], [0, 2.82, 0], [0.68, 0, 0.96]]}, {"site": "P", "mean": 3.29, "tensor": [[2.94, 0, 0.2], [0, 3.6, 0], [-0.16, 0, 3.33]]}, {"site": "O1", "mean": -1.74, "tensor": [[-1.79, 0, -0.43], [0, -1.76, 0], [-0.32, 0, -1.68]]}, {"site": "O2", "mean": -1.68, "tensor": [[-2.25, 0, 0.28], [0, -0.97, 0], [0.38, 0, -1.83]]}, {"site": "O3", "mean": -1.73, "tensor": [[-1.36, -0.17, -0.14], [-0.17, -2.32, -0.57], [-0.08, -0.51, -1.52]]}]}, "ground_state": {"method": "r²SCAN", "program": "dft", "energy_above_hull_meV_per_atom": 0, "magnetic_order": "antiferromagnetic"}, "notes_on_the_results": {"notes": ["The remaining notes are on the crystal's structure and ground state.", "Without a U, the gap in r²SCAN of a compound with moments on an open d shell can be several times too narrow."]}, "run_times": {"this_property": ["HSE06 single point (26 atoms, 12 k-points, spin-polarised): 30 s on 16 vCPUs (AMD EPYC).", "HSE06 DFPT permittivity and Born charges with their ground state (26 atoms, 12 k-points, spin-polarised): 16 min on 32 vCPUs (AMD EPYC).", "Together these used 8.6 vCPU-hours."]}}